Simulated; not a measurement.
{"formula": "Tl4SnSe3", "space_group": "I4/mcm", "property": "optical response and colour of a metal", "method": {"name": "r²SCAN+rVV10", "program": "dft", "known_error": "In our tests on 21 metals, its reflectance near 633 nm missed the measured one by 4 percentage points in the median, but by 19 to 28 in copper, TiN and AuAl₂, and in an earlier test by 38 in VN."}, "notes": ["The spectrum is that of independent particles, without local fields or spin–orbit coupling. The free electrons' damping isn't calculated, but taken as 0.1 eV. The transitions between bands are smeared by 0.1 eV, and their lifetimes, which would smooth peaks and dips, are left out.", "A reflectance is a flat surface's at normal incidence, and the colour is that of its mirror reflection in daylight. They and ε are means over polarisations. The film is free-standing and has that mean ε, and the sunlight is AM1.5G. The sphere is far smaller than the wavelength, and a value for a range is a mean over photon energy.", "The remaining notes are on the crystal's structure and ground state.", "A real form can lie above another if it is made at high pressure or temperature. DFT can also misrank two forms, as r²SCAN puts rutile above anatase, and hcp Co above bcc.", "The ground state's two gaps alone don't show whether spin–orbit coupling has inverted the bands."], "caution": "Some of these results are doubtful; see the notes after them.", "structure": {"cell": {"a": 8.425, "c": 12.521}, "sites": [["Tl", "16l", 0.1481, 0.6481, 0.1573], ["Sn", "4c", 0, 0, 0], ["Se", "4a", 0, 0, 0.25], ["Se", "8h", 0.3339, 0.8339, 0]], "relaxed_in": "r²SCAN+rVV10", "starting_structure": "a calculated one from the Materials Project"}, "values": {"unscreened_plasma_energy_of_free_electrons_eV": null, "polarisation_of_plasmon_and_onset": "none, as they are those of the mean ε", "lowest_plasmon_eV": null, "interband_onset_eV": null, "reflectance_percent": {"450 nm": 54, "550 nm": 50, "633 nm": 48, "650 nm": 48}, "permittivity_at_633_nm": {"ε1": 21, "ε2": 17}, "interband_ε2": {"0.5 eV": 1.8, "0.75 eV": 4.7, "1 eV": 6.3, "1.25 eV": 9.6, "1.5 eV": 12, "2 eV": 17, "3 eV": 25, "5 eV": 7.9}, "colour_CIELAB": {"L*": 76, "a*": 0, "b*": -4, "C*": 4}, "sunlight_absorbed_by_an_opaque_piece_percent": 52, "daylight_through_a_10_nm_film_percent": 19, "width_of_hyperbolic_range_eV": 0.0, "absorption_of_a_small_sphere_in_water_um2_per_um3": {"400 to 700 nm": 7.2, "700 to 1350 nm": 1.9}, "mean_interband_ε2_from_800_to_2500_nm": 7.1}, "ground_state": {"method": "r²SCAN+rVV10", "program": "dft", "energy_above_hull_meV_per_atom": 35, "magnetic_order": "none"}, "notes_on_the_results": {"notes": ["In this method it is a semimetal, whose few free carriers depend on how the Fermi level is smeared. Their plasma energy comes out about 0.3 eV (0.2 across c and 0.4 along c), which is too rough to count as a value, and the plasmon gets none either.", "Up to 8 eV, the mean ε₂ of the transitions between bands has a local peak of 26 at 2.8 eV. It is already over 1 at 0.3 eV, the lowest energy that is looked at, so no onset is given.", "At 633 nm, depending on the polarisation, it reflects 49% across c and 45% along c, a contrast of 4 points.", "The absorption of a small sphere of it in water has no strong, clear peak between 0.5 and 5 eV, but rises to 65 μm² per μm³ by 5 eV. The sphere's plasmon needs ε₁ near −3.5 and a small ε₂.", "The remaining notes are on the crystal's structure and ground state.", "The crystal lies 35 meV per atom above another structure of this formula, one from the Materials Project in space group P2_1.", "The ground state's bands, in r²SCAN+rVV10, touch or overlap only slightly, and that functional can close a real gap."]}, "run_times": {"this_property": ["r²SCAN+rVV10 single point with independent-particle optics (16 atoms, 5×5×5 k-mesh, 235 bands, k·p interpolation between the k-points): 2.5 min on 4 vCPUs (AMD EPYC)."]}}